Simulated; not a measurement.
{"formula": "PtAgAu", "space_group": "P3m1", "property": "plasma frequency and Fermi velocity", "method": {"name": "r²SCAN", "program": "The DFT code and BoltzTraP2 26.3.1", "known_error": "In our tests on 28 metals, its plasma frequencies missed the measured ones by 13% in the median and were mostly too high, most of all in the magnets Fe and FeSn, at 1.7 and 2.6 times the measured."}, "notes": ["BoltzTraP2 interpolated the bands from 456 irreducible k-points. The sums over the Fermi surface are at 300 K, without spin–orbit coupling. The plasma frequency is Drude's, unscreened. All electrons are taken to have one mean free path λ, which isn't calculated. Correlations that make electrons heavier are left out."], "values": {"plasma_frequency_eV": 6.98, "rms_fermi_velocity_1e5_m_per_s": 9.13, "resistivity_times_mean_free_path_1e-16_ohm_m2": 9.5, "lowest_plasma_frequency_eV": 5.72, "highest_plasma_frequency_eV": 7.53, "resistivity_times_mean_free_path_along_best_axis_1e-16_ohm_m2": 7.99, "resistivity_times_mean_free_path_along_worst_axis_1e-16_ohm_m2": 15.2}, "structure": {"cell": {"a": 2.829, "c": 7.138}, "sites": [["Pt", "1a", 0, 0, 0], ["Ag", "1b", "1/3", "2/3", 0.3274], ["Au", "1c", "2/3", "1/3", 0.6637]], "relaxed_in": "r²SCAN", "starting_structure": "a calculated one from the Alexandria database"}, "ground_state": {"method": "r²SCAN", "program": "dft", "energy_above_hull_meV_per_atom": 20, "magnetic_order": "none"}, "notes_on_the_results": {"notes": ["The plasma frequency is 7.53 eV in the ab plane and 5.72 along c, with a root mean square of 6.98. On their own k-mesh, these sums have 0.37 states per eV and atom at the Fermi level.", "The resistivity times λ is 7.99 × 10⁻¹⁶ Ω m² in the ab plane and 15.2 along c, with a harmonic mean of 9.50."]}, "run_times": {"this_property": ["r²SCAN single point with band energies, 3 runs (3 atoms, 1,125 k-points): from 13 s (bands at 183 k-points) to 17 s (bands at 320 k-points) on 4 vCPUs (AMD EPYC), summing to 45 s.", "BoltzTraP2, band interpolation and Boltzmann transport, 2 runs (3 atoms, 4 bands): 9 s (183 irreducible k-points) and 12 s (456 irreducible k-points) on 4 vCPUs (AMD EPYC).", "Together these used 4.4 vCPU-minutes."]}}